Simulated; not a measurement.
{"formula": "RbK3In2Cl6", "space_group": "C2/m", "property": "orbital make-up of the electronic states", "method": {"name": "r²SCAN+rVV10, with Löwdin's projections of the states", "program": "our DFT code", "known_error": "In our tests on 61 crystals, our DFT code and VASP agreed within 0.05 eV on a centre and 1 point on a share nine times in ten, but another choice of orbitals often changes a share by 10 to 60% of itself, and typically moves a centre by 0.1 eV, or by 0.3 for an early metal's d and 0.7 for a metal's p."}, "notes": ["Our DFT code projects the states on free atoms' orbitals, made orthogonal by Löwdin's method, and our own script averages over energy, so counts and shares are approximate.", "A shell's centre is the mean energy of the middle 80% of its filled states, over all its element's atoms, and its marks are the means around their 10% and 90% points. Its count includes its share of the bonds, so a formally empty shell has one too.", "Energies are from the valence-band top, and states are counted down to −17 eV. A shell may have gaps between its marks, so its centre is a mean and needn't be a level. Weight in a distant band can pull a mark far out, and the centre too.", "The shares of the highest filled and the lowest empty state are means over any states that are degenerate with them. Those within 0.3 eV can differ, since a flatter band nearby can outweigh that state.", "The rest of the states lies in shells that aren't named, such as most elements' outer s, or in no orbital, as between the atoms. Most metals' empty p shells aren't projected on, so their neighbours' counts and shares take in part of that weight.", "These states are calculated without spin–orbit coupling, which would split In 5p and Rb 4p.", "The remaining notes are on the crystal's structure and ground state.", "The gap of a halide in r²SCAN+rVV10 is typically 25 to 35% too narrow, by our tests."], "values": {"filled_shells": {"Rb 4p": {"electrons_per_atom": 6.0, "centre_eV": -9.68, "lower_mark_eV": -9.7, "upper_mark_eV": -9.6}, "K 3p": {"electrons_per_atom": 6.0, "centre_eV": -12.36, "lower_mark_eV": -12.4, "upper_mark_eV": -12.3}, "In 5s": {"electrons_per_atom": 1.9, "centre_eV": -1.91, "lower_mark_eV": -3.9, "upper_mark_eV": 0.0}, "In 5p": {"electrons_per_atom": 0.8, "centre_eV": null, "lower_mark_eV": null, "upper_mark_eV": -2.2}, "Cl 3p": {"electrons_per_atom": 5.7, "centre_eV": -2.12, "lower_mark_eV": -2.9, "upper_mark_eV": -1.4}}, "shares_within_0.3_eV_of_the_valence_band_top_percent": {"In 5s": 49, "Cl 3p": 48, "the rest": 3}, "shares_within_0.3_eV_of_the_conduction_band_bottom_percent": {"In 5p": 73, "Cl 3p": 10, "In 5s": 1, "the rest": 17}, "shares_of_the_highest_filled_state_percent": {"In 5s": 52, "Cl 3p": 47, "the rest": 2}, "shares_of_the_lowest_empty_state_percent": {"In 5p": 61, "Cl 3p": 2, "the rest": 37}}, "structure": {"cell": {"a": 19.558, "b": 4.447, "c": 8.99, "beta": 104.33}, "sites": [["Rb", "2a", 0, 0, 0], ["K", "2c", 0, 0, 0.5], ["K", "4i", 0.333, 0, 0.1674], ["In", "4i", 0.3324, 0, 0.6652], ["Cl", "4i", 0.1654, 0, 0.5886], ["Cl", "4i", 0.1703, 0, 0.0796], ["Cl", "4i", 0.498, 0, 0.2594]], "relaxed_in": "r²SCAN+rVV10", "starting_structure": "a calculated one from the Alexandria database"}, "ground_state": {"method": "r²SCAN+rVV10", "program": "our DFT code", "energy_above_hull_meV_per_atom": 64, "magnetic_order": "none"}, "notes_on_the_results": {"notes": ["Part of In 5p lies far down, among the s bands, which pull its lower mark down to −14.4 eV, and can pull its centre too, which comes out at −4.32 eV, so neither is given as a value.", "The highest energy at which Rb 4p holds most of the states is −9.61 eV, and the next band begins 5.55 eV above that. The highest energy at which K 3p holds most of the states is −12.21 eV, and the next band begins 2.45 eV above that."]}, "run_times": {"this_property": ["Our DFT code, r²SCAN+rVV10 single point with density of states (12 atoms, 108 k-points, 1,183-point k-mesh for the density of states): 90 s on 16 vCPUs (Intel Xeon)."]}}